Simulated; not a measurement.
{"formula": "ThGeSe", "space_group": "I4/mmm", "property": "electron–phonon coupling and superconductivity", "method": {"name": "Harmonic phonons and their coupling to the electrons by linear response in PBEsol, with spin–orbit coupling, and then the isotropic Eliashberg equations, with an assumed μ* of 0.13, the conventional value (arXiv:cond-mat/9604124), which we take at the phonons' root mean square energy", "program": "dft", "known_error": "In our tests on 11 heavy superconductors it gave 0.4 to 3.4 times the measured transition temperatures, and typically 0.8 times."}, "notes": ["The mesh of phonons stands for a supercell 12 Å wide. The electrons' smearing of 0.4 eV, with which the phonons were calculated, can hide a weak charge-density wave. For the sums over the Fermi surface, the phonons and their coupling were interpolated onto a much denser mesh.", "Our own script gets the gap at 0 K, which is Δ and not 2Δ, from the isotropic transition by Mitrović's fit, the coherence length from that gap, and the penetration depth from λ and the plasma energy, as means over directions for a crystal without defects.", "It's in PBEsol since we don't run r²SCAN's linear response with spin–orbit coupling."], "caution": "Some of these results are doubtful; see the notes after them.", "values": {"electron_phonon_coupling_lambda": 0.47, "lambda_by_the_element_that_moves": {"Th": 0.16, "Ge": 0.25, "Se": 0.06}, "three_lowest_branches_share_of_lambda_percent": 42, "most_strongly_coupled_share_of_the_zone_that_gives_half_of_lambda_percent": 20, "superconducting_temperature_K": 0.55, "superconducting_temperature_at_other_mu_star_K": {"0.10": 1.0, "0.16": 0.26}, "superconducting_temperature_anisotropic_K": 1.5, "superconducting_temperature_by_mcmillans_formula_K": 0.63, "superconducting_temperature_by_allen_and_dynes_formula_K": 0.64, "superconducting_gap_meV": 0.084, "gap_spread_percent": 150, "london_penetration_depth_nm": 59, "coherence_length_nm": 1300, "sommerfeld_coefficient_with_phonon_enhancement_mJ_per_K2_per_mol_of_formula_units": 2.5, "states_of_both_spins_at_fermi_level_per_eV_per_atom": 0.24, "plasma_energy_eV": 4.0, "root_mean_square_fermi_speed_1e6_m_per_s": 0.78, "coupling_weighted_logarithmic_mean_phonon_energy_meV": 9.8, "coupling_weighted_root_mean_square_phonon_energy_meV": 12, "lambda_times_mean_square_phonon_energy_meV2": 71, "phonon_energy_below_which_half_of_lambda_lies_meV": 9.3, "highest_phonon_energy_meV": 24}, "structure": {"cell": {"a": 4.064, "c": 17.623}, "sites": [["Th", "4e", 0, 0, 0.1323], ["Ge", "4c", 0, 0.5, 0], ["Se", "4e", 0, 0, 0.3117]], "relaxed_in": "r²SCAN", "starting_structure": "a calculated one from the Materials Project"}, "ground_state": {"method": "r²SCAN", "program": "dft", "energy_above_hull_meV_per_atom": 0, "magnetic_order": "none"}, "notes_on_the_results": {"notes": ["A separate calculation in r²SCAN, without spin–orbit coupling, found an imaginary harmonic phonon, of 8.8i meV. So the crystal may distort, or its softest phonons may depend much on the method or the meshes, and these values may be well off.", "The values aren't for the structure given, but for the one to which it relaxes again in PBEsol without spin–orbit coupling, where its volume is 3.8% smaller.", "The density of states is averaged over much less than 0.1 eV, and a mean over that range differs from it.", "The anisotropic transition temperature is from equations that let the gap vary over the Fermi surface, and follow the density of states away from the Fermi level. At a quarter of that temperature, the middle 90% of the states at the Fermi level have gaps of 0.01 to 0.27 meV, a spread of 150% of their mean. Those gaps fall into two groups, with about 20% of the states near 0.01 and the rest near 0.22 meV.", "The isotropic gap and coherence length may be far off in a crystal with two groups of gaps.", "With an eighth of the points on the mesh for the Fermi surface, λ comes out 2% lower, and the transition within 0.1 K. The full mesh's density of states is within 3% of the converged one. The phonons' own mesh wasn't refined. The phonons were calculated directly at none of the wavevectors that would double the primitive cell, so an instability there could be missed.", "A run warned that the anisotropic equations gave gaps of both signs. An assumed μ* can then stand for too little repulsion, so their transition temperature may be too high."]}, "run_times": {"this_property": ["PBEsol single point, 2 runs (6 atoms): 6 s (64 k-points) and 14 s (576 k-points) on 4 vCPUs (Intel Xeon).", "PBEsol relaxation (6 atoms, 243 k-points, 4 steps): 16 s on 4 vCPUs (Intel Xeon).", "PBEsol+SOC DFPT electron–phonon coupling with its ground state, Boltzmann resistivity and Eliashberg equations (6 atoms, 243 k-points, 9-point q-mesh, 4,608-point fine k- and q-mesh): 68 min on 60 vCPUs (Intel Xeon).", "Together these used 68 vCPU-hours."]}}